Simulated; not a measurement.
{"formula": "CuMg2Cl6", "space_group": "C2/m", "property": "magnetic ground state among collinear orders", "method": {"name": "r²SCAN+rVV10", "program": "dft", "known_error": "On insulators without a U in our tests, it told rightly whether a magnet has a net moment or is an antiferromagnet in 124 of 135, missed measured ordered moments by 0.4 μB on average, and gave an order to 9 of 22 that really have none. Its competing phases and elements may have used any of our builds. Put on one zero, their energies agreed within 0.13 meV per atom in nine of ten, but about one magnetic run in fifty ended in another state."}, "notes": ["The moments are spins alone, and a site's is that within a sphere whose radius is about 0.4 of its atom's shortest bond.", "A label such as Cl1 counts that element's sites, in the structure's order.", "Without a U, the gap in r²SCAN+rVV10 of a compound with moments on an open d shell can be several times too narrow."], "caution": "Some of these results are doubtful; see the notes after them.", "structure": {"cell": {"a": 13.146, "b": 3.639, "c": 8.422, "beta": 106.05}, "sites": [["Cu", "2a", 0, 0, 0], ["Mg", "4i", 0.3283, 0, 0.6775], ["Cl", "4i", 0.0327, 0, 0.2824], ["Cl", "4i", 0.3069, 0, 0.3738], ["Cl", "4i", 0.365, 0, 0.9744]], "relaxed_in": "r²SCAN+rVV10", "starting_structure": "a calculated one from the Alexandria database"}, "values": {"magnetic_order": "antiferromagnetic", "kind_of_order_is_decided_in_this_method": false, "net_moment_μB_per_formula_unit": 0.0, "site_moments_μB": {"Cu": [0.61, -0.61], "Cl1": [0.09, -0.09], "Cl3": [0.07, -0.07]}, "list_of_orders": [{"order": "the ground state's order (spins opposed in none of the Cu–Cu pairs at 3.64 Å, none at 6.82 Å and all at 8.42 Å)", "energy_meV_per_magnetic_atom": -0.8}, {"order": "spins opposed in none of the Cu–Cu pairs at 3.64 Å, all at 6.82 Å and all at 8.42 Å", "energy_meV_per_magnetic_atom": -0.1}, {"order": "parallel spins", "energy_meV_per_magnetic_atom": 0}, {"order": "spins opposed in none of the Cu–Cu pairs at 3.64 Å, all at 6.82 Å and none at 8.42 Å", "energy_meV_per_magnetic_atom": 0.6}, {"order": "spins opposed in all of the Cu–Cu pairs at 3.64 Å, half at 6.82 Å and all at 8.42 Å", "energy_meV_per_magnetic_atom": 7.2}]}, "ground_state": {"method": "r²SCAN+rVV10", "program": "dft", "energy_above_hull_meV_per_atom": 29}, "notes_on_the_results": {"notes": ["By their coarse meshes of k-points, the list's energies can be several meV off.", "The magnetic order is undecided, since the lowest states are too close to rank with confidence. One of them has a net moment of 1.0 μB per formula unit, and the values are for another. Spins are parallel out to 7.28 Å, and opposed in all of the Cu–Cu pairs at 8.42 Å and in none at 8.54 Å. The spins form alternating (001) layers, 8.1 Å apart.", "This is the lowest state found from 14 collinear starts. The list's distances and energies, per Cu, are from rougher runs with fewer k-points, on the structure relaxed from parallel spins. With the full k-points, and relaxed only where that promised a gain, this state lies 0.8 meV per Cu below parallel spins. Relaxing this order promised next to no gain, so its structure is the one to which the parallel start relaxed. In the rougher runs, an opposed order at +0.6 meV per Cu has a gap in r²SCAN+rVV10 that is 0.12 eV wider than parallel spins'. The list leaves out further states, from +3.3 up."]}}